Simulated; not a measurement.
{"formula": "W2O2(PO4)(P2O7)", "space_group": "P-1", "property": "refractive index and optical absorption", "method": {"name": "r²SCAN+U by independent particles, moved to HSE06's gap, without excitons, local fields, phonons or spin–orbit coupling", "program": "dft", "known_error": "We have no test on magnets, and in our tests on 54 other crystals with direct gaps over 1.2 eV, it missed the refractive index measured below the gap by 3% on average."}, "notes": ["Those differ slightly, which adds to the error of any difference between the runs, and can by itself fail a check.", "In a magnet one shift for all transitions is crude, and those within an ion's own shell, which colour many such crystals, are missing. If p, d or f levels of W form a band edge, spin–orbit coupling mixes them, which can brighten a weak or forbidden transition, though not one that parity forbids, and can shrink the spread between polarisations.", "Spin–orbit coupling, which is left out, may change the gap and this spectrum.", "The onsets share the error of HSE06's gap. In our one test on a magnet of a 4d or 5d metal HSE06's gap was about 2 eV wider than the measured one, and in 44 magnetic insulators of 3d metals it missed by 0.7 eV on average.", "Coordinates of k are in the reciprocal axes of the conventional cell.", "The remaining notes are on the crystal's structure and ground state.", "The gap in r²SCAN+U may be too narrow, but a U on Mo or W can also open a gap in a crystal that is really a metal.", "The magnetic orders were compared without spin–orbit coupling, which is strong on W, and can change which is lowest.", "r²SCAN+U can choose the wrong magnetic order, or give one to a crystal that really has none.", "A U can give moments to a compound with one d electron that really has none, as it does the metal SrVO₃, and VO₂, whose ions really pair."], "caution": "Some of these results are doubtful; see the notes after them.", "structure": {"cell": {"a": 6.346, "b": 6.907, "c": 12.419, "alpha": 81.45, "beta": 87.1, "gamma": 76.13}, "sites": [["W", "2i", 0.1951, 0.1723, 0.1278], ["W", "2i", 0.2389, 0.1868, 0.6218], ["P", "2i", 0.1347, 0.3782, 0.354], ["P", "2i", 0.2614, 0.9912, 0.8785], ["P", "2i", 0.279, 0.7436, 0.3141], ["O", "2i", 0.0812, 0.8098, 0.3857], ["O", "2i", 0.0943, 0.5019, 0.6395], ["O", "2i", 0.1036, 0.8534, 0.875], ["O", "2i", 0.1614, 0.2135, 0.2784], ["O", "2i", 0.1442, 0.4206, 0.081], ["O", "2i", 0.2182, 0.1691, 0.7899], ["O", "2i", 0.2379, 0.2786, 0.4606], ["O", "2i", 0.237, 0.0645, 0.9901], ["O", "2i", 0.2713, 0.8669, 0.2021], ["O", "2i", 0.2833, 0.5191, 0.2936], ["O", "2i", 0.3297, 0.9354, 0.626], ["O", "2i", 0.4814, 0.7282, 0.3767], ["O", "2i", 0.4916, 0.8559, 0.8712]], "relaxed_in": "r²SCAN+U (U = 3 eV on W)", "starting_structure": "a calculated one from the Alexandria database"}, "values": {"refractive_index_at_long_wavelengths": 1.83, "electronic_permittivity": 3.34, "refractive_index_at_589_nm": 1.93, "refractive_index_at_589_nm_by_polarisation": {"at 22° from c": 1.86, "at 17° from a": 1.89, "at 30° from b": 2.04}, "birefringence_at_long_wavelengths": 0.129, "birefringence_at_589_nm": 0.182, "abbe_number": null, "onset_of_direct_absorption_at_1_per_μm_eV": 2.15, "onset_above_band_gap_eV": 1.28, "onset_of_direct_absorption_at_10_per_μm_eV": 4.31, "direct_absorption_at_589_nm_per_μm": 0.22, "efficiency_of_an_ideal_solar_cell_0.5_μm_thick_by_direct_absorption_percent": 7.3}, "ground_state": {"method": "r²SCAN+U", "program": "dft", "energy_above_hull_meV_per_atom": 1, "magnetic_order": "ferromagnetic", "kind_of_order_is_decided_in_this_method": false}, "notes_on_the_results": {"notes": ["Every transition is moved down by 0.22 eV, which makes the least direct gap 0.95 eV, as in HSE06. The band gap in HSE06 is 0.86 eV, and without phonons nothing is absorbed between the two.", "The transition across r²SCAN+U's least direct gap, at a point near k = (0.01, 0.32, 0.42), is weak: its Kane energy 2|p|²/m is 0.02 eV, as a mean over polarisations. No transition at that point up to 3.0 eV higher has a mean Kane energy of 1 eV.", "Direct absorption that is under 1 per μm, but can still matter in a thick piece, begins at the least direct gap of 0.95 eV.", "Some polarisation reaches 1 per μm at 0.96 eV, and each has done so by 2.98 eV. But they don't all reach it at once until 3.83 eV.", "Up to 8 eV, the mean ε₂, smoothed by 0.1 eV, has peaks of 0.25 at 2.3 eV and 3.0 at 5.9 eV.", "Light of 589 nm lies above the direct gap, so the index there is the real part of a complex one, which we haven't tested and which can change fast with the wavelength. The mean index doesn't rise from 656 nm to 486, where it is 1.87 and 1.86, so it has no Abbe number.", "Sunlight (AM1.5G) offers 52.1 mA/cm² above the band gap of 0.86 eV, of which a film 500 nm thick on a mirror, with no reflection at its front, absorbs 14.5 by direct transitions. With only the radiative loss of a perfect absorber with that gap, a film's efficiency would be 7.3%.", "HSE06 can hold up moments and open a false gap in a compound of a 4d or 5d metal that is really a metal, as many ruthenates and molybdates are.", "The remaining notes are on the crystal's structure and ground state.", "The magnetic order is undecided, since the lowest states are too close to rank with confidence.", "The gap depends on the order: in r²SCAN+U and on the same k-points, another state, with opposed spins and no net moment, has a gap that is 0.13 eV wider."]}, "run_times": {"this_property": ["HSE06 single point with band energies (36 atoms, 18 k-points, bands at 8 k-points, spin-polarised): 76 s on 32 vCPUs (AMD EPYC).", "PBEsol+U single point, 2 runs (36 atoms, 6 k-points, spin-polarised): 18 to 20 s each on 4 vCPUs (AMD EPYC).", "PBEsol+U search for the lowest filling of the orbitals (36 atoms, 6 k-points, spin-polarised, light settings): 2.0 min on 4 vCPUs (AMD EPYC).", "HSE06 single point with band energies (36 atoms, 18 k-points, bands at 8 k-points, spin-polarised): 9.7 min on 32 vCPUs (AMD EPYC).", "r²SCAN+U single point with independent-particle optics, 2 runs (36 atoms, 90 k-points, spin-polarised): 1.9 min (1 k-point for the optics, 67 empty bands) and 64 min (130 empty bands, k·p interpolation between the k-points) on 16 vCPUs (AMD EPYC).", "Together these used 24 vCPU-hours."]}}